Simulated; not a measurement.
{"formula": "PbO", "space_group": "P4/nmm", "property": "effective masses", "method": {"name": "r²SCAN+rVV10 without spin–orbit coupling or phonons, as the bare bands' conductivity masses, averaged over each edge's carriers at 300 K", "program": "The DFT code and BoltzTraP2 26.3.1", "known_error": "In our tests against HSE06 with spin–orbit coupling, r²SCAN's mean masses were 8% off for the electrons of 12 semiconductors and 13% off for the holes of nine, which were mostly too light."}, "notes": ["A carrier's mass is the harmonic mean over directions.", "The distance to the next band is the least at one k-point, among the states within 0.1 eV of the edge.", "Spin–orbit coupling on its heavy atoms can change the masses markedly.", "Coordinates of k are in the reciprocal axes of the conventional cell.", "The remaining notes are on the crystal's structure and ground state.", "The gap in r²SCAN+rVV10 is typically 20 to 30% too narrow, by our tests."], "structure": {"origin_choice": 2, "cell": {"a": 3.978, "c": 5.012}, "sites": [["Pb", "2c", 0.25, 0.25, 0.2363], ["O", "2a", 0.75, 0.25, 0]], "relaxed_in": "r²SCAN+rVV10", "starting_structure": "a measured one from the Crystallography Open Database"}, "values": {"electron_mass_mₑ": 0.34, "electron_masses_by_direction_mₑ": {"in the ab plane": 0.31, "along c": 0.41}, "electron_density_of_states_mass_mₑ": 0.53, "effective_density_of_conduction_states_at_300_K_per_cm3": 9.8e+18, "conduction_bottom_at": "M", "distance_to_the_next_conduction_band_eV": 0.0, "hole_mass_mₑ": 2.0, "hole_masses_by_direction_mₑ": {"in the ab plane": 3.2, "along c": 1.1}, "hole_density_of_states_mass_mₑ": 4.2, "effective_density_of_valence_states_at_300_K_per_cm3": 2.2e+20, "valence_top_at": "near k = (0.06, 0.06, 0)", "distance_to_the_next_valence_band_eV": 1.48}, "ground_state": {"method": "r²SCAN+rVV10", "program": "dft", "energy_above_hull_meV_per_atom": 0, "magnetic_order": "none"}, "notes_on_the_results": {"notes": ["Two bands meet at the conduction bottom.", "The valence band comes within 0.02 eV of its top at Γ too."]}, "run_times": {"this_property": ["r²SCAN+rVV10 single point with band energies, 7 runs (4 atoms, 108 k-points): from 2 s (bands at 1 k-point) to 5 s (bands at 320 k-points) on 4 vCPUs (AMD EPYC), summing to 26 s.", "BoltzTraP2, band interpolation and Boltzmann transport (4 atoms, 3 bands, 487 irreducible k-points): 29 s on 4 vCPUs (AMD EPYC).", "Together these used 3.7 vCPU-minutes."]}}